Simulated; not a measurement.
{"material": "amorphous SiO₂/largely crystalline HfO₂ with an oxide layer of 50% Ga and 50% Po", "family": "dipole layers between amorphous silica and largely crystalline hafnia", "design": {"dopant": "Ga", "codopant": "Po", "share": 50}, "added_cations_1e14_per_cm2": {"Ga": 3.63, "Po": 3.63}, "method": "Learned potentials made this structure. NEP89 quenched the two films, and PET-MAD relaxed them, and then, with every mass set to 25 u, melted the middle of the stack at 5000 K, held it at 3200 K for 4.5 ps, cooled it to 1400 K in 9 ps and then to 100 K, and relaxed it. r²SCAN at 500 eV (PAW, Γ point, dipole correction) then relaxed it for up to 12 steps, towards 0.12 eV/Å. Atoms tagged 0 stayed where the potentials put them, and those tagged 2 moved as one body. The undoped stacks' and crystalline oxides' values were calculated beforehand in the DFT code, with the same PAW files. A threshold shift is the vacuum step of a blank, which is the same stack with a layer of HfO₂, less this stack's.", "check_against_measurements": "This method missed its check: for six elements, differences between mean shifts were 0.32 V off, where 0.25 was allowed and predicting no change gives 0.44. That supports a large change's direction, and not its size. The other quantities are unchecked. No measured shift was compared for Ga. No measured shift was compared for Po.", "limits": "There is no silicon channel, gate metal or fixed charge, and the layer was put at the interface by hand. The potentials have no explicit long-range electrostatics. PET-MAD's energies favour large dipoles more than r²SCAN's do, so it probably exaggerates differences between layers. The slab's free faces can set its gap. The melt's height is fixed by an assumed volume for each oxide, which the added thickness mostly repeats.", "note": "This is one small glass. Its step scatters from glass to glass by 0.6 to 1.2 V, depending on the layer, so only the mean of many is a prediction. A state's shares are as the DFT code divides it among the atoms, and another division would give other shares.", "zero_of_the_shifts": "The blank only adds HfO₂ to HfO₂, which should shift nothing, yet its vacuum step lies 0.26 ± 0.05 V from that of the stack with no layer, for an unknown cause. So the zero of these shifts is unsure by about that much, and those from the blank were mostly more negative than the measured ones.", "threshold_shift_of_all_cells_V": {"mean": -0.516, "standard_error": 0.066, "cells": 127, "mean_from_the_stack_with_no_layer": -0.252}, "r2SCAN": {"vacuum_step_hafnia_less_silica_eV": -1.331, "slab_gap_eV": 2.735, "highest_filled_state_shares": {"O": 0.95, "Si": 0.0, "Hf": 0.03, "Po": 0.0, "Ga": 0.02}, "lowest_empty_state_shares": {"O": 0.44, "Si": 0.0, "Hf": 0.05, "Po": 0.47, "Ga": 0.04}, "threshold_shift_V": -0.162, "largest_force_left_eV_per_angstrom": 0.082, "dopants": {"Ga": {"effective_coordination_number": 4.04, "oxygen_bond_angstrom": 1.863, "share_of_its_oxygens_on_Si": 0.12, "share_of_its_oxygens_on_Hf": 0.75}, "Po": {"effective_coordination_number": 3.27, "oxygen_bond_angstrom": 2.04, "share_of_its_oxygens_on_Si": 0.43, "share_of_its_oxygens_on_Hf": 0.43}}, "Si_O_Si_bridges": 44, "oxygens_on_one_Si": 8, "O_O_bonds": 0}, "HSE06_on_that_structure": {"vacuum_step_hafnia_less_silica_eV": -1.413, "slab_gap_eV": 3.771}, "structure_from_the_learned_potentials": {"cell_angstrom": [10.5, 10.5, 29.0], "elements": "O Si Si O O Si Si O O Si O O Si O O O O O Si O O O O O O O O O Si O O Si O O O Si Si O O O Si O O O Si O O Si O O Si Si Si O Si O O O O Si O O Si Si Si O Si Si O O O O Hf Hf O Hf Hf O O O Hf Hf O O O O O O O O O O Hf O O O Hf Hf Hf O O O O O O Hf O Hf O O O O O O O O O Hf Hf Hf O O O Hf O O O Hf O O Hf Hf Hf O O Hf O O Hf O O Hf O Hf O O O O O Po O O O O Po O O Ga Po Ga Po Ga O Ga O O", "tags": "1000101111101001001100001010101011101111000010000101110001101010001001101211121122121222121222211212211122211212112222212111111212112122221111221111111111111111111111", "positions_angstrom": [[10.24, 10.447, 10.039], [2.773, 7.508, 6.071], [5.548, 6.995, 6.875], [3.584, 1.217, 7.816], [2.584, 0.738, 10.306], [3.217, 6.475, 8.581], [9.961, 5.53, 10.598], [5.405, 5.167, 12.716], [4.914, 10.309, 9.923], [5.212, 9.927, 11.492], [8.192, 2.426, 9.401], [2.497, 7.604, 7.67], [2.403, 10.499, 11.788], [8.548, 8.969, 5.913], [0.393, 4.509, 6.649], [8.653, 8.946, 11.755], [6.854, 7.806, 7.387], [10.115, 5.268, 9.012], [3.944, 1.049, 9.416], [5.461, 8.33, 11.652], [9.142, 8.653, 8.483], [6.147, 5.694, 6.113], [2.276, 0.732, 5.683], [8.913, 0.657, 7.45], [0.838, 6.164, 11.245], [10.33, 0.14, 5.305], [1.622, 0.968, 12.836], [8.212, 4.478, 7.356], [8.833, 10.253, 10.826], [4.796, 1.503, 5.533], [9.379, 4.082, 11.117], [2.027, 4.667, 6.603], [2.999, 7.035, 10.071], [8.936, 0.912, 11.953], [4.796, 2.37, 9.849], [0.05, 9.358, 8.903], [5.328, 3.887, 9.574], [3.915, 10.349, 12.378], [6.386, 0.288, 12.221], [1.85, 8.922, 11.733], [6.69, 4.342, 6.814], [7.545, 0.778, 5.189], [4.416, 7.71, 5.918], [2.776, 3.269, 6.193], [7.531, 1.323, 12.677], [5.593, 3.934, 7.956], [2.401, 5.958, 5.635], [9.656, 5.201, 7.465], [9.346, 6.672, 6.854], [7.276, 2.782, 12.067], [8.824, 0.057, 5.918], [3.912, 4.948, 11.983], [8.645, 7.434, 12.383], [0.748, 8.114, 9.614], [1.202, 10.078, 6.011], [2.55, 5.073, 8.091], [4.798, 6.534, 8.235], [8.795, 6.55, 11.035], [4.243, 4.811, 10.362], [6.364, 1.635, 5.946], [6.761, 4.352, 10.189], [6.475, 1.238, 7.529], [7.958, 3.404, 10.708], [3.366, 1.736, 6.3], [7.773, 1.135, 8.512], [0.888, 9.844, 7.601], [1.665, 7.556, 10.809], [8.456, 7.984, 7.179], [6.737, 3.186, 5.701], [3.284, 6.371, 12.538], [7.659, 0.008, 9.713], [1.851, 8.677, 5.417], [4.563, 3.475, 19.681], [4.566, 2.184, 23.385], [3.119, 2.819, 15.227], [7.994, 3.178, 19.665], [1.028, 8.425, 19.711], [2.814, 1.036, 23.809], [9.866, 0.656, 16.319], [0.949, 7.092, 18.157], [2.812, 10.102, 22.282], [6.318, 10.1, 22.28], [1.082, 8.268, 15.473], [4.565, 3.437, 21.803], [2.823, 7.323, 19.999], [6.317, 8.728, 23.75], [9.815, 8.726, 23.761], [8.076, 8.689, 21.798], [1.146, 2.011, 17.874], [2.813, 6.288, 23.81], [6.433, 9.723, 20.241], [4.565, 0.713, 21.994], [9.813, 4.847, 22.286], [8.065, 5.965, 21.99], [6.316, 1.035, 23.808], [2.788, 9.872, 20.087], [7.991, 8.32, 19.67], [4.565, 7.435, 23.382], [1.465, 3.673, 16.331], [1.057, 8.689, 21.798], [8.067, 3.439, 21.801], [8.313, 7.055, 17.889], [6.372, 4.556, 20.138], [9.904, 2.079, 19.811], [1.064, 0.716, 21.993], [2.812, 4.848, 22.288], [4.564, 5.962, 21.995], [1.128, 3.18, 19.741], [4.081, 2.437, 17.771], [6.316, 3.477, 23.756], [8.225, 8.956, 15.134], [8.067, 0.716, 21.99], [2.957, 0.087, 16.443], [0.792, 3.445, 14.488], [1.064, 3.438, 21.806], [2.811, 8.728, 23.75], [6.315, 6.287, 23.808], [8.067, 2.183, 23.383], [6.315, 4.849, 22.285], [6.428, 5.712, 17.809], [4.566, 8.687, 21.798], [1.074, 4.531, 18.235], [9.746, 7.259, 19.965], [2.724, 6.021, 18.363], [7.755, 9.55, 18.005], [9.729, 9.823, 19.986], [1.122, 9.798, 18.159], [8.066, 7.435, 23.381], [8.0, 1.542, 18.316], [9.811, 3.475, 23.76], [9.868, 0.657, 18.353], [2.879, 0.681, 18.375], [1.062, 7.436, 23.382], [2.763, 4.646, 20.133], [9.812, 6.283, 23.81], [9.815, 10.097, 22.283], [9.815, 1.032, 23.811], [1.062, 5.964, 21.994], [4.483, 8.565, 19.569], [5.91, 4.158, 16.336], [7.864, 1.18, 14.259], [9.84, 5.805, 18.442], [2.815, 3.478, 23.761], [1.064, 2.182, 23.388], [2.88, 2.121, 19.895], [6.109, 2.113, 19.743], [3.121, 3.628, 12.405], [6.144, 7.327, 19.274], [9.821, 4.584, 20.135], [5.004, 2.453, 15.963], [6.23, 7.042, 16.343], [2.493, 5.375, 16.299], [7.321, 7.04, 13.187], [8.124, 4.508, 18.137], [5.272, 7.117, 13.343], [4.561, 5.127, 18.376], [3.504, 7.907, 17.689], [7.528, 8.274, 16.636], [0.83, 6.386, 14.699], [2.102, 2.624, 13.496], [9.52, 10.355, 14.567], [6.5, 0.491, 18.85], [4.795, 10.304, 18.425], [2.283, 8.926, 16.692], [10.296, 5.398, 16.177], [9.888, 7.317, 13.433]]}, "structure_after_r2SCAN": {"cell_angstrom": [10.5, 10.5, 29.0], "elements": "O Si Si O O Si Si O O Si O O Si O O O O O Si O O O O O O O O O Si O O Si O O O Si Si O O O Si O O O Si O O Si O O Si Si Si O Si O O O O Si O O Si Si Si O Si Si O O O O Hf Hf O Hf Hf O O O Hf Hf O O O O O O O O O O Hf O O O Hf Hf Hf O O O O O O Hf O Hf O O O O O O O O O Hf Hf Hf O O O Hf O O O Hf O O Hf Hf Hf O O Hf O O Hf O O Hf O Hf O O O O O Po O O O O Po O O Ga Po Ga Po Ga O Ga O O", "tags": "1000101111101001001100001010101011101111000010000101110001101010001001101211121122121222121222211212211122211212112222212111111212112122221111221111111111111111111111", "positions_angstrom": [[10.189, 10.415, 10.055], [2.773, 7.508, 6.071], [5.548, 6.995, 6.875], [3.584, 1.217, 7.816], [2.52, 0.725, 10.247], [3.217, 6.475, 8.581], [9.911, 5.554, 10.573], [5.189, 5.024, 12.778], [4.849, 10.301, 9.937], [5.104, 9.923, 11.515], [8.178, 2.425, 9.409], [2.497, 7.604, 7.67], [2.31, 10.49, 11.724], [8.548, 8.969, 5.913], [0.393, 4.509, 6.649], [8.46, 8.959, 11.716], [6.854, 7.806, 7.387], [10.115, 5.268, 9.012], [3.914, 1.053, 9.412], [5.345, 8.346, 11.75], [9.142, 8.653, 8.483], [6.147, 5.694, 6.113], [2.276, 0.732, 5.683], [8.913, 0.657, 7.45], [0.781, 6.172, 11.25], [10.33, 0.14, 5.305], [1.43, 0.946, 12.694], [8.212, 4.478, 7.356], [8.742, 10.226, 10.768], [4.796, 1.503, 5.533], [9.319, 4.128, 11.129], [2.027, 4.667, 6.603], [2.98, 7.041, 10.064], [8.824, 0.918, 11.862], [4.758, 2.382, 9.861], [0.05, 9.358, 8.903], [5.298, 3.897, 9.56], [3.802, 10.406, 12.368], [6.27, 0.333, 12.192], [1.8, 8.905, 11.726], [6.69, 4.342, 6.814], [7.545, 0.778, 5.189], [4.416, 7.71, 5.918], [2.776, 3.269, 6.193], [7.431, 1.357, 12.601], [5.593, 3.934, 7.956], [2.401, 5.958, 5.635], [9.656, 5.201, 7.465], [9.346, 6.672, 6.854], [7.197, 2.82, 12.017], [8.824, 0.057, 5.918], [3.762, 4.946, 11.908], [8.493, 7.417, 12.269], [0.746, 8.107, 9.599], [1.202, 10.078, 6.011], [2.55, 5.073, 8.091], [4.798, 6.534, 8.235], [8.739, 6.605, 10.889], [4.22, 4.854, 10.312], [6.364, 1.635, 5.946], [6.732, 4.392, 10.157], [6.475, 1.238, 7.529], [7.914, 3.437, 10.682], [3.366, 1.736, 6.3], [7.773, 1.135, 8.512], [0.888, 9.844, 7.601], [1.644, 7.541, 10.802], [8.456, 7.984, 7.179], [6.737, 3.186, 5.701], [3.16, 6.37, 12.495], [7.589, -0.009, 9.662], [1.851, 8.677, 5.417], [4.44, 3.556, 19.276], [4.433, 2.27, 22.969], [2.964, 2.916, 14.886], [7.878, 3.262, 19.259], [0.907, 8.501, 19.308], [2.682, 1.121, 23.393], [9.845, 0.652, 15.979], [0.832, 7.178, 17.752], [2.68, 10.187, 21.865], [6.185, 10.186, 21.864], [1.058, 8.314, 15.07], [4.433, 3.522, 21.387], [2.705, 7.412, 19.589], [6.185, 8.813, 23.334], [9.683, 8.812, 23.345], [7.944, 8.774, 21.382], [1.041, 2.111, 17.477], [2.68, 6.374, 23.394], [6.31, 9.812, 19.824], [4.433, 0.798, 21.578], [9.68, 4.932, 21.87], [7.932, 6.05, 21.574], [6.184, 1.121, 23.392], [2.669, 9.961, 19.671], [7.863, 8.394, 19.273], [4.432, 7.52, 22.966], [1.298, 3.734, 15.987], [0.924, 8.774, 21.382], [7.935, 3.524, 21.385], [8.164, 7.124, 17.471], [6.253, 4.652, 19.7], [9.789, 2.162, 19.415], [0.932, 0.801, 21.576], [2.679, 4.933, 21.872], [4.431, 6.048, 21.579], [1.011, 3.268, 19.349], [4.009, 2.514, 17.366], [6.184, 3.562, 23.34], [8.068, 9.009, 14.758], [7.935, 0.801, 21.573], [2.859, 0.187, 16.04], [0.57, 3.487, 14.18], [0.931, 3.523, 21.39], [2.678, 8.813, 23.333], [6.182, 6.372, 23.392], [7.935, 2.268, 22.967], [6.182, 4.934, 21.869], [6.301, 5.762, 17.413], [4.434, 8.773, 21.382], [0.962, 4.631, 17.86], [9.615, 7.341, 19.541], [2.604, 6.104, 17.968], [7.625, 9.632, 17.606], [9.595, 9.896, 19.58], [1.02, 9.878, 17.769], [7.934, 7.52, 22.965], [7.887, 1.627, 17.912], [9.678, 3.56, 23.343], [9.74, 0.729, 17.988], [2.769, 0.77, 17.972], [0.929, 7.521, 22.966], [2.638, 4.736, 19.724], [9.679, 6.368, 23.394], [9.683, 10.182, 21.867], [9.682, 1.117, 23.394], [0.93, 6.049, 21.578], [4.366, 8.657, 19.166], [5.792, 4.274, 15.915], [7.823, 1.22, 14.161], [9.714, 5.888, 18.017], [2.682, 3.563, 23.345], [0.932, 2.267, 22.972], [2.764, 2.211, 19.483], [5.99, 2.201, 19.324], [2.863, 3.642, 12.125], [6.012, 7.414, 18.858], [9.683, 4.664, 19.714], [4.865, 2.594, 15.554], [6.07, 7.113, 15.909], [2.362, 5.446, 15.896], [7.196, 6.852, 13.02], [7.996, 4.582, 17.723], [5.211, 6.998, 13.362], [4.431, 5.199, 17.966], [3.409, 7.989, 17.281], [7.372, 8.344, 16.259], [0.776, 6.421, 14.382], [1.886, 2.637, 13.234], [9.426, 10.357, 14.274], [6.381, 0.578, 18.431], [4.678, 10.392, 18.016], [2.188, 9.026, 16.306], [10.177, 5.477, 15.829], [9.736, 7.343, 13.299]]}, "run_times": ["melt and quench of 2 cells with the learned potential PET-MAD, 64 runs (166 atoms): 2,006 to 6,921 s each on 4 vCPUs (AMD EPYC, Intel Xeon).", "r²SCAN relaxation, 128 runs (166 atoms): 451 to 1,874 s each on 16 vCPUs (AMD EPYC, Intel Xeon).", "HSE06 single point, 4 runs (166 atoms): 658 to 1,834 s each on 16 vCPUs (AMD EPYC, Intel Xeon)."]}